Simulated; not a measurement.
{"formula": "Te2O3F2", "space_group": "P-1", "property": "point defect", "of": {"defect": "F on O's site", "site": ["O", "2i", 0.14, 0.6838, 0.0665]}, "method": {"name": "HSE06 supercell at one k-point, with the atoms held where r²SCAN+rVV10 left them after a search in PBEsol, and corrected for its size", "program": "VASP 6.6.1, with our DFT code for the band gap and the permittivities, and pydefect 0.10.1 for the correction", "known_error": "This sort of defect wasn't checked systematically, but donors' levels deeper than 0.1 eV were 0.3 eV from measured ones on average, and anion vacancies' 0.5 eV."}, "notes": ["Charges from +1 to −3 were calculated, in a supercell of 70 atoms whose images lie 9.9 Å apart. There, at one mean-value k-point, away from Γ, VASP relaxed 22 defect structures with PBEsol, and then, with r²SCAN+rVV10, the best at each charge that the defect held. A relaxation stops, often at its first step in the second functional, once it is predicted to gain under 4 meV more in the first or 8 meV in the second, and that gain is counted. One that runs out of steps may have up to 50 meV left. The size correction (after Kumagai and Oba) uses a static permittivity of 8 to 21 by axis. Of three sites it is on the one that is lowest at a charge of +1, by 0.06 and 0.50 eV in PBEsol. Its other charges were started only there, and on another site its levels may differ.", "A charge more negative than −1 would be unusual for this defect, and isn't counted. Its last electrons may be trapped on the host's atoms beside it.", "Only the nearest neighbours are listed, so longer bonds may be left out.", "The remaining notes are on the crystal's structure and ground state.", "The gap in r²SCAN+rVV10 is typically 20 to 30% too narrow, by our tests."], "caution": "Some of these results are doubtful; see the notes after them.", "structure": {"cell": {"a": 5.073, "b": 6.225, "c": 6.821, "alpha": 98.32, "beta": 110.6, "gamma": 92.58}, "sites": [["Te", "2i", 0.1189, 0.4026, 0.2151], ["Te", "2i", 0.364, 0.0279, 0.7552], ["O", "2i", 0.0104, 0.8726, 0.7044], ["O", "2i", 0.14, 0.6838, 0.0665], ["O", "2i", 0.3874, 0.1504, 0.0699], ["F", "2i", 0.1762, 0.4606, 0.708], ["F", "2i", 0.3897, 0.8019, 0.5224]], "relaxed_in": "r²SCAN+rVV10", "starting_structure": "a calculated one from the Materials Project"}, "values": {"host_band_gap_eV": 4.66, "stable_charges": [1, -1], "further_charges_may_be_stable": true, "transition_levels": [{"charges": "+1/-1", "above_valence_band_eV": 3.46, "below_conduction_band_eV": 1.2}]}, "ground_state": {"method": "r²SCAN+rVV10", "program": "our DFT code", "energy_above_hull_meV_per_atom": 0, "magnetic_order": "none"}, "notes_on_the_results": {"notes": ["VASP then ran HSE06 on five of the defect's structures and on the perfect cell, with the atoms held. Those are the states that were stable in r²SCAN or might become so, and the hybrid hasn't tested any other charge. The valence-band top is the perfect cell's highest level, moved by r²SCAN's step from its k-point to the true top, and the gap of 4.7 eV is HSE06's by our DFT code. These values leave out spin–orbit coupling, which narrows the ground state's gap by 0.06 eV.", "The study in r²SCAN has these doubts. At a charge of −3, but for the move of the conduction-band bottom to HSE06's, electrons are bound hardly more deeply than in the perfect crystal, if at all, and may lie on the host. So that charge isn't counted. Whether a charge more negative than −1 is stable isn't known, since that turns on an energy that this method can't give. The hybrid ran only on its structures, so a level beside a charge of −3 isn't settled here either.", "As the Fermi level rises through the gap, the defect's charge seems to go from +1 to −1, then −3. (+1/−1) lies 3.46 eV above the valence-band top and 1.20 eV below the conduction-band bottom. It takes more than one electron at once (negative U), and there the charge 0 lies 0.17 eV higher. (−1/−3) isn't settled, and came out 4.07 eV above the valence-band top and 0.59 eV below the conduction-band bottom. It takes more than one electron at once (negative U), and there the charge −2 lies 0.43 eV higher.", "Counting from the valence-band top, the study from r²SCAN+rVV10's energies, in the same gap, has (+1/−1) at 3.37 eV; (−1/−3) at 3.94 eV. Not all of that study's levels are settled.", "At a charge of +1, it has 1 Te at 1.95 Å, where O had 2 Te at 1.89 to 2.16 Å (of which 1 Te is now 2.58 Å away). At a charge of −1, it has 1 Te at 2.01 Å, where O had 2 Te at 1.89 to 2.16 Å (of which 2 Te are now 2.83 Å away), and lies 1.0 Å off the site. At a charge of −3, it has 1 Te at 1.97 Å, where O had 2 Te at 1.89 to 2.16 Å (of which 2 Te are now 2.82 to 2.98 Å away), and lies 1.0 Å off the site, and one F atom has moved 1.4 Å off its site.", "HSE06 often makes so wide a gap too narrow, by a few tenths of an eV or, in the widest, by over 2 eV, so levels may lie further from one edge or both than is given, and one just inside the true gap may be missed."]}, "run_times": {"this_property": ["Our DFT code, r²SCAN single point (14 atoms, 48 k-points): 10 s on 4 vCPUs (AMD EPYC).", "Our DFT code, r²SCAN single point (14 atoms, 210 k-points): 9 s on 16 vCPUs (AMD EPYC).", "Our DFT code, r²SCAN single point with band energies, 2 runs (14 atoms): 8 s (112 k-points, bands at 4 k-points) and 11 s (48 k-points, bands at 179 k-points) on 16 vCPUs (AMD EPYC).", "Our DFT code, r²SCAN single point with band energies, 2 runs (14 atoms, 48 k-points): 11 s (bands at 15 k-points) and 12 s (bands at 38 k-points) on 4 vCPUs (AMD EPYC).", "Our DFT code, HSE06 single point with band energies (14 atoms, 36 k-points, bands at 6 k-points): 83 s on 16 vCPUs (AMD EPYC).", "Our DFT code, r²SCAN DFPT Γ-point phonons, permittivity and Born charges with their ground state (14 atoms, 48 k-points, further k-points of its own for the field's response): 34 s on 16 vCPUs (AMD EPYC).", "pydefect, finite-size charge corrections, 27 runs: 2 to 4 s each on 4 vCPUs, summing to 67 s.", "Its runs, timed or not, include those on the perfect crystal, and the semilocal search for the defect's structures."]}}